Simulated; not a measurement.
{"formula": "La2Cu3Si5", "space_group": "Ibam", "property": "optical response and colour of a metal", "method": {"name": "r²SCAN", "program": "dft", "known_error": "In our tests on 21 metals, its reflectance near 633 nm missed the measured one by 4 percentage points in the median, but by 19 to 28 in copper, TiN and AuAl₂, and in an earlier test by 38 in VN."}, "notes": ["The spectrum is that of independent particles, without local fields or spin–orbit coupling. The free electrons' damping isn't calculated, but taken as 0.1 eV. The transitions between bands are smeared by 0.1 eV, and their lifetimes, which would smooth peaks and dips, are left out.", "A reflectance is a flat surface's at normal incidence, and the colour is that of its mirror reflection in daylight. They and ε are means over polarisations. The film is free-standing and has that mean ε, and the sunlight is AM1.5G. The sphere is far smaller than the wavelength, and a value for a range is a mean over photon energy.", "r²SCAN puts the filled d bands of Cu too high, so any transitions from them begin too low, in a true metal by some tenths of an eV. r²SCAN misplaces the f levels of La, so the transitions from or to them are unreliable.", "The lowest plasmon is taken as the first energy at which ε₁ rises through zero with an ε₂ under 2, or under 5 if that zero is sharp. The strongest peak of energy loss can lie far higher. Over 8 eV ε₁ often grazes zero, so the plasmon can be many eV wide, and another zero could have counted. Its energy hasn't been tested against measurement."], "structure": {"cell": {"a": 9.805, "b": 11.865, "c": 5.942}, "sites": [["La", "8j", 0.2443, 0.3759, 0], ["Cu", "4a", 0, 0, 0.25], ["Cu", "8j", 0.1202, 0.6311, 0], ["Si", "4b", 0.5, 0, 0.25], ["Si", "8g", 0, 0.2419, 0.25], ["Si", "8j", 0.1351, 0.1179, 0]], "relaxed_in": "r²SCAN", "starting_structure": "a calculated one from the Alexandria database"}, "values": {"unscreened_plasma_energy_of_free_electrons_eV": 4.05, "least_unscreened_plasma_energy_over_polarisations_eV": 2.7, "polarisation_of_plasmon_and_onset": "along b", "lowest_plasmon_eV": 15.21, "interband_onset_eV": null, "reflectance_percent": {"450 nm": 55, "550 nm": 57, "633 nm": 58, "650 nm": 58}, "permittivity_at_633_nm": {"ε1": -0.54, "ε2": 24}, "interband_ε2": {"0.5 eV": 59, "0.75 eV": 48, "1 eV": 37, "1.25 eV": 33, "1.5 eV": 29, "2 eV": 24, "3 eV": 16, "5 eV": 8.8}, "plasmonic_quality_−ε1/ε2_at_633_nm": 0.02, "colour_CIELAB": {"L*": 80, "a*": 0, "b*": 2, "C*": 2}, "sunlight_absorbed_by_an_opaque_piece_percent": 40, "daylight_through_a_10_nm_film_percent": 19, "width_of_hyperbolic_range_eV": 0.0, "absorption_of_a_small_sphere_in_water_um2_per_um3": {"400 to 700 nm": 13, "700 to 1350 nm": 4.3}, "mean_interband_ε2_from_800_to_2500_nm": 40}, "ground_state": {"method": "r²SCAN", "program": "dft", "energy_above_hull_meV_per_atom": 72, "magnetic_order": "none"}, "notes_on_the_results": {"notes": ["The free electrons' plasma energy is 4.05 eV (2.7 along a, 4.7 along b and 4.5 along c). The plasmon is given for light polarised along b, where the crystal conducts best. With the transitions between bands, the lowest plasmon lies at 15.21 eV, where that polarisation's ε₁ rises through zero and ε₂, with the free electrons' part, is 0.45.", "For light polarised along b, the ε₂ of the transitions between bands is already over 1 at 0.3 eV, the lowest energy that is looked at, so no onset is given. A clear window, in which it stays under 1 just above the plasmon, is looked for only where the plasmon lies under 5 eV.", "At 633 nm, by axis, ε is 6.3 + 23i along a, −2.5 + 25i along b and −5.4 + 24i along c. Depending on the polarisation, it reflects 53% along a, 59% along b and 61% along c, a contrast of 9 points by the unrounded values.", "The absorption of a small sphere of it in water has no strong, clear peak between 0.5 and 5 eV, but rises to 59 μm² per μm³ by 5 eV. The sphere's plasmon needs ε₁ near −3.5 and a small ε₂.", "From 0.45 eV to 3.35 eV, ε₁ is negative for one polarisation and positive for another. But to count as hyperbolic it has to be larger in size than ε₂ in both, and no such range is 0.05 eV wide. Within that stretch it comes nearest at 0.80 eV, where ε is 16 + 33i along a, −17 + 53i along b and −28 + 59i along c."]}, "run_times": {"this_property": ["r²SCAN single point with independent-particle optics (20 atoms, 192 k-points, 96-point k-mesh for the optics, 250 bands, k·p interpolation between the k-points): 76 s on 16 vCPUs (AMD EPYC)."]}}